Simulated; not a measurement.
{"formula": "Zr2Ni", "space_group": "I4/mcm", "property": "relaxed structure and ground state", "method": {"name": "r²SCAN+rVV10", "program": "dft", "in_general": "The crystal is relaxed with density functional theory in a plane-wave PAW code, using r²SCAN+rVV10, with spin. That is r²SCAN, a meta-GGA functional, with the nonlocal rVV10 term for dispersion forces. DFT starts from a learned potential's guess (PET-MAD or PET-OMat) where that lies near the starting structure, and from the starting structure too where the guess goes far. A few collinear magnetic orders are tried wherever a moment survives, and the relaxation keeps the starting symmetry unless such an order lowers it. All this is at 0 K, for perfectly ordered crystals, without zero-point energy, spin–orbit coupling or a Hubbard U."}, "structure": {"cell": {"a": 6.456, "c": 5.219}, "sites": [["Zr", "8h", 0.1642, 0.6642, 0], ["Ni", "4a", 0, 0, 0.25]], "relaxed_in": "r²SCAN+rVV10", "starting_structure": "a measured one from the Crystallography Open Database", "before_relaxation": {"space_group": "I4/mcm", "cell": {"a": 6.487, "c": 5.266}, "sites": [["Zr", "8h", 0.1641, 0.6641, 0], ["Ni", "4a", 0, 0, 0.25]]}}, "values": {"volume_Å3_per_atom": 18.12, "density_g_per_cm3": 7.36, "formation_energy_eV_per_atom": -0.304, "cohesive_energy_eV_per_atom": 5.93, "band_gap_eV": 0.0, "magnetic_order": "none"}, "measured": ["Measured at an unlisted temperature: a = 6.487 Å and c = 5.266 Å (Zeitschrift für Physikalische Chemie (Frankfurt Am Main) 163, 219, 1989; COD 1539772). The relaxed volume is 1.8% smaller. In the measured cell, the relaxed fractional coordinates put every atom within 0.01 Å of its measured place."], "notes_on_the_results": {"notes": ["Relaxed Zr₂Ni: space group I4/mcm, 6 atoms in the primitive cell, 18.12 Å³ per atom, 7.36 g/cm³", "Neighbours: Zr has 4 Ni at 2.74 Å and 11 Zr at 3.00 to 3.41 Å. Ni has 2 Ni at 2.61 Å and 8 Zr at 2.74 Å.", "Formation energy: −0.304 eV per atom, from ω-Zr (space group P6/mmm, lower in r²SCAN+rVV10 than its usual form) and ferromagnetic fcc Ni (space group Fm-3m).", "Cohesive energy: 5.93 eV per atom, from free atoms. The elements' own are Zr 5.98, Ni 4.91. The calculated values leave out spin–orbit coupling.", "Magnetism: no moments. No lower state came from starting with parallel or opposed spins.", "Band gap (r²SCAN+rVV10): none, so it is a metal. The density of states at the Fermi level, averaged over about 0.1 eV, is 0.94 per eV per atom."]}, "run_times": {"this_calculation": ["r²SCAN+rVV10 single point, 14 runs: from 9 s (6 atoms, 7×7×7 k-mesh, light settings) to 2.6 min (6 atoms, 7×7×7 k-mesh, spin-polarised, light settings) on 4 vCPUs, summing to 14 min.", "r²SCAN+rVV10 single point, 3 runs (spin-polarised, light settings): from 12 s (12 atoms, 160 k-points) to 37 s (6 atoms, 7×7×7 k-mesh) on 16 vCPUs (AMD EPYC), summing to 82 s.", "r²SCAN+rVV10 relaxation (6 atoms, 7×7×7 k-mesh, 6 steps): 93 s on 4 vCPUs (Intel Xeon).", "r²SCAN+rVV10 single point with band energies (6 atoms, 8×8×8 k-mesh, bands at 216 k-points): 7 s on 16 vCPUs (Intel Xeon).", "Together these used 86 vCPU-minutes."]}}